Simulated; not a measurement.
{"formula": "CsNaAc2O4", "space_group": "Cmcm", "property": "spin–orbit splittings at the band edges", "method": {"name": "r²SCAN with spin–orbit coupling", "program": "dft", "known_error": "In our tests on 11 semiconductors with no atom heavier than tellurium, r²SCAN's split-off energies were typically 5% under the measured ones (in Carrier and Wei, arXiv:cond-mat/0403409), while its gaps are usually too narrow, and its spin splittings have had only one test against measurement (Sakano et al., arXiv:1205.3005)."}, "notes": ["The bands, and so the gap, were made self-consistent with spin–orbit coupling, with no atom moved.", "The crystal has an inversion, which with time reversal keeps every level twofold, so no band's spins are split.", "Coordinates of k are in the reciprocal axes of the conventional cell.", "The remaining notes are on the crystal's structure and ground state.", "The gap in r²SCAN is typically 20 to 30% too narrow, by our tests.", "With spin–orbit coupling a gap in r²SCAN is usually too narrow, so it needn't be nearer the real one than the gap without."], "structure": {"cell": {"a": 3.916, "b": 12.884, "c": 13.022}, "sites": [["Cs", "4c", 0, 0.0895, 0.25], ["Na", "4c", 0, 0.8097, 0.25], ["Ac", "8f", 0, 0.3676, 0.0569], ["O", "4a", 0, 0, 0], ["O", "4c", 0, 0.3994, 0.25], ["O", "8f", 0, 0.2484, 0.5903]], "relaxed_in": "r²SCAN", "starting_structure": "a calculated one from the Alexandria database"}, "values": {"r²SCAN_gap_without_the_coupling_eV": 3.51, "r²SCAN_gap_with_the_coupling_eV": 3.31, "valence_top_at": "zone-boundary point k = (0.5, 0.5, 0)", "conduction_bottom_at": "zone-boundary point k = (0, 1, 0)", "valence_spin_splitting_meV": 0, "valence_spin_splitting_coefficient_α_eV_Å": 0, "conduction_spin_splitting_meV": 0, "conduction_spin_splitting_coefficient_α_eV_Å": 0}, "ground_state": {"method": "r²SCAN", "program": "dft", "energy_above_hull_meV_per_atom": 37, "magnetic_order": "none"}, "notes_on_the_results": {"notes": ["Without the coupling, the valence edge at the zone-boundary point k = (0.5, 0.5, 0) has three levels within 217 meV. With it, the second pair of levels there lies 126 meV lower than the first, and the third 358 meV lower. The closest fit to one threefold level has a split-off energy of 252 meV. That doesn't count as a value, since without the coupling another level lies only 40 meV beyond them, and may be among those pairs.", "Without the coupling, the conduction edge isn't a threefold level that lies clear of the other bands, so it gets no split-off energy."]}, "run_times": {"this_property": ["r²SCAN+SOC single point with band energies (16 atoms, 40 k-points, with a search for the band edges over many further k-points): 9.0 min on 16 vCPUs (Intel Xeon)."]}}